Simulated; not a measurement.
{"material": "amorphous SiO₂/largely crystalline HfO₂ with an oxide layer of 75% P and 25% In", "family": "dipole layers between amorphous silica and largely crystalline hafnia", "design": {"dopant": "P", "codopant": "In", "share": 25}, "added_cations_1e14_per_cm2": {"In": 1.81, "P": 5.44}, "method": "Learned potentials made this structure. NEP89 quenched the two films, and PET-MAD relaxed them, and then, with every mass set to 25 u, melted the middle of the stack at 5000 K, held it at 3200 K for 4.5 ps, cooled it to 1400 K in 9 ps and then to 100 K, and relaxed it. r²SCAN at 500 eV (PAW, Γ point, dipole correction) then relaxed it for up to 12 steps, towards 0.12 eV/Å. Atoms tagged 0 stayed where the potentials put them, and those tagged 2 moved as one body. The undoped stacks' and crystalline oxides' values were calculated beforehand in the DFT code, with the same PAW files. A threshold shift is the vacuum step of a blank, which is the same stack with a layer of HfO₂, less this stack's. In trials with P alone, no chain of bonds joined the silica to the hafnia in 3 of 16 cells. The shift of such a cell is that of two separate faces with the oxide between them, and not of a bonded gate stack.", "check_against_measurements": "This method missed its check: for six elements, differences between mean shifts were 0.32 V off, where 0.25 was allowed and predicting no change gives 0.44. That supports a large change's direction, and not its size. The other quantities are unchecked. No measured shift was compared for In. No measured shift was compared for P.", "limits": "There is no silicon channel, gate metal or fixed charge, and the layer was put at the interface by hand. The potentials have no explicit long-range electrostatics. PET-MAD's energies favour large dipoles more than r²SCAN's do, so it probably exaggerates differences between layers. The slab's free faces can set its gap. The melt's height is fixed by an assumed volume for each oxide, which the added thickness mostly repeats.", "note": "This is one small glass. Its step scatters from glass to glass by 0.6 to 1.2 V, depending on the layer, so only the mean of many is a prediction. A state's shares are as the DFT code divides it among the atoms, and another division would give other shares.", "zero_of_the_shifts": "The blank only adds HfO₂ to HfO₂, which should shift nothing, yet its vacuum step lies 0.26 ± 0.05 V from that of the stack with no layer, for an unknown cause. So the zero of these shifts is unsure by about that much, and those from the blank were mostly more negative than the measured ones.", "threshold_shift_of_all_cells_V": {"mean": -0.354, "standard_error": 0.098, "cells": 124, "mean_from_the_stack_with_no_layer": -0.081}, "left_out_of_the_mean_because": "the gap was under 0.2 eV", "r2SCAN": {"vacuum_step_hafnia_less_silica_eV": -3.592, "slab_gap_eV": 0.036, "highest_filled_state_shares": {"Si": 0.05, "O": 0.95, "Hf": 0.0, "P": 0.0, "In": 0.0}, "lowest_empty_state_shares": {"Si": 0.0, "O": 0.45, "Hf": 0.03, "P": 0.03, "In": 0.48}, "threshold_shift_V": 2.971, "largest_force_left_eV_per_angstrom": 0.112, "dopants": {"In": {"effective_coordination_number": 4.26, "oxygen_bond_angstrom": 2.145, "share_of_its_oxygens_on_Si": 0.33, "share_of_its_oxygens_on_Hf": 0.33}, "P": {"effective_coordination_number": 3.92, "oxygen_bond_angstrom": 1.54, "share_of_its_oxygens_on_Si": 0.27, "share_of_its_oxygens_on_Hf": 0.45}}, "Si_O_Si_bridges": 42, "oxygens_on_one_Si": 12, "O_O_bonds": 0}, "structure_from_the_learned_potentials": {"cell_angstrom": [10.5, 10.5, 30.0], "elements": "Si O O Si Si O O O O Si O O O Si O Si O Si O O O O Si O Si Si Si Si O O Si O O O Si Si Si Si O O O O Si O O O Si O O O O O O O O Si O O O O O O O O O Si O Si O Si O Si O O O Hf O O Hf O Hf Hf Hf O O Hf Hf O Hf O O O Hf O Hf O O O O O Hf Hf O O Hf O Hf O O O O O O Hf Hf O O Hf O O O O O Hf O Hf O O O Hf O Hf O O O Hf Hf O O Hf O O O O O O O O O P P P O O O O O O O O O In P P O O In P O O", "tags": "01111010111010101101110001110011001101001000010100111111110111100010000121221121212121122221121111212221221111211112212212112222221221121211212111111111111111111111111111", "positions_angstrom": [[6.169, 8.598, 8.46], [2.184, 9.978, 10.421], [10.194, 3.182, 9.588], [0.787, 9.307, 10.633], [8.192, 3.104, 12.402], [3.147, 6.063, 6.701], [5.925, 6.147, 11.043], [7.966, 6.501, 5.957], [5.31, 8.259, 9.786], [8.697, 7.014, 12.541], [8.403, 3.23, 13.987], [3.481, 0.656, 8.12], [8.586, 1.536, 12.163], [1.668, 5.991, 7.391], [7.198, 7.111, 13.14], [1.436, 3.488, 6.091], [3.69, 9.159, 15.043], [2.113, 3.107, 13.077], [7.749, 8.847, 8.651], [2.335, 4.521, 13.907], [4.915, 1.41, 10.137], [3.399, 6.671, 10.9], [9.06, 3.06, 6.437], [9.16, 4.525, 7.082], [2.323, 1.757, 8.308], [0.069, 3.946, 10.958], [5.643, 4.714, 11.751], [1.846, 6.604, 10.484], [2.502, 4.258, 5.078], [5.231, 5.897, 5.3], [8.941, 7.941, 9.381], [8.838, 0.842, 9.837], [0.892, 1.212, 8.83], [1.892, 6.64, 8.87], [4.846, 7.392, 11.047], [6.275, 6.214, 14.144], [6.396, 6.218, 6.444], [4.19, 8.104, 13.905], [6.425, 4.864, 7.382], [9.197, 1.808, 7.471], [9.634, 8.119, 13.468], [5.918, 7.503, 7.3], [6.14, 3.351, 6.805], [2.119, 2.193, 6.756], [5.834, 2.175, 7.874], [2.791, 2.787, 9.486], [3.899, 4.96, 5.728], [4.793, 8.335, 12.413], [10.445, 3.09, 5.497], [4.702, 3.563, 6.056], [2.937, 6.179, 16.137], [3.293, 2.424, 12.211], [9.07, 4.117, 11.512], [1.001, 5.25, 10.827], [6.715, 3.51, 11.914], [3.896, 2.572, 10.668], [4.534, 4.048, 10.809], [10.286, 10.286, 11.607], [7.493, 2.953, 5.922], [5.324, 5.181, 13.294], [8.782, 7.229, 10.921], [10.226, 8.924, 9.421], [0.816, 3.097, 12.137], [9.209, 6.753, 8.288], [0.376, 6.528, 6.47], [5.028, 0.92, 8.539], [1.051, 7.79, 11.252], [9.854, 1.72, 8.953], [5.696, 10.062, 8.039], [9.309, 6.097, 6.84], [1.32, 4.409, 7.451], [2.361, 6.002, 14.632], [7.327, 10.092, 23.104], [2.098, 6.094, 21.071], [2.073, 2.357, 24.869], [5.577, 3.728, 23.394], [2.051, 0.81, 21.076], [0.316, 0.56, 19.292], [3.829, 6.312, 24.497], [0.352, 5.757, 19.272], [2.077, 3.727, 23.396], [2.043, 4.603, 19.664], [9.076, 8.978, 23.397], [7.586, 8.213, 19.063], [5.58, 5.166, 24.92], [7.135, 1.756, 20.884], [5.47, 4.695, 19.673], [7.325, 7.566, 22.913], [0.329, 6.313, 24.497], [0.324, 7.565, 22.912], [9.077, 7.608, 24.87], [5.456, 0.85, 21.2], [9.202, 9.817, 19.487], [5.578, 10.416, 24.92], [9.216, 4.576, 19.644], [0.298, 0.954, 15.951], [0.293, 8.539, 19.373], [9.058, 3.376, 21.219], [2.074, 7.606, 24.872], [0.318, 8.995, 15.37], [2.076, 8.977, 23.398], [7.328, 6.313, 24.496], [3.822, 7.565, 22.913], [9.207, 6.992, 15.789], [0.327, 1.064, 24.494], [0.327, 10.091, 23.106], [0.292, 1.933, 20.805], [3.184, 8.226, 18.87], [2.152, 8.657, 21.212], [5.536, 6.274, 21.039], [0.323, 2.315, 22.91], [5.305, 7.308, 14.863], [8.965, 0.831, 20.903], [8.922, 4.737, 15.077], [3.729, 7.298, 20.622], [9.077, 10.416, 24.92], [3.82, 2.315, 22.911], [7.446, 7.068, 20.833], [0.328, 4.842, 23.107], [2.078, 10.415, 24.921], [2.088, 3.394, 21.26], [5.574, 2.358, 24.866], [7.274, 2.85, 19.096], [2.007, 9.868, 19.47], [2.08, 5.165, 24.922], [3.827, 1.064, 24.495], [9.074, 2.358, 24.866], [3.827, 4.841, 23.107], [5.574, 7.608, 24.868], [9.077, 3.729, 23.394], [3.774, 3.22, 19.254], [7.328, 1.064, 24.493], [3.826, 10.091, 23.107], [9.0, 8.614, 21.224], [3.778, 5.723, 19.261], [5.576, 8.979, 23.396], [3.77, 1.839, 20.842], [7.322, 2.317, 22.91], [5.629, 3.416, 21.217], [0.369, 7.22, 20.829], [9.078, 5.166, 24.92], [9.175, 6.041, 21.108], [7.328, 4.844, 23.104], [7.382, 5.484, 19.465], [1.789, 2.043, 14.323], [0.375, 3.286, 19.305], [7.794, 9.722, 11.486], [0.807, 6.59, 14.702], [7.08, 0.028, 19.288], [8.814, 0.252, 11.312], [6.319, 9.177, 19.082], [6.874, 3.148, 17.568], [9.516, 9.849, 17.347], [3.609, 0.608, 19.047], [2.275, 2.368, 16.748], [5.614, 8.705, 20.406], [1.632, 9.792, 17.298], [5.776, 4.225, 17.673], [7.089, 5.39, 15.239], [9.257, 5.701, 13.353], [5.515, 9.066, 17.825], [4.106, 1.929, 17.565], [1.152, 2.295, 15.708], [10.169, 7.626, 14.835], [3.01, 7.034, 13.603], [0.224, 3.475, 15.752], [3.759, 8.024, 16.81], [0.309, 10.0, 16.59], [8.181, 3.596, 16.957], [6.123, 1.912, 16.998]]}, "structure_after_r2SCAN": {"cell_angstrom": [10.5, 10.5, 30.0], "elements": "Si O O Si Si O O O O Si O O O Si O Si O Si O O O O Si O Si Si Si Si O O Si O O O Si Si Si Si O O O O Si O O O Si O O O O O O O O Si O O O O O O O O O Si O Si O Si O Si O O O Hf O O Hf O Hf Hf Hf O O Hf Hf O Hf O O O Hf O Hf O O O O O Hf Hf O O Hf O Hf O O O O O O Hf Hf O O Hf O O O O O Hf O Hf O O O Hf O Hf O O O Hf Hf O O Hf O O O O O O O O O P P P O O O O O O O O O In P P O O In P O O", "tags": "01111010111010101101110001110011001101001000010100111111110111100010000121221121212121122221121111212221221111211112212212112222221221121211212111111111111111111111111111", "positions_angstrom": [[6.169, 8.598, 8.46], [2.223, 9.957, 10.395], [10.167, 3.226, 9.491], [0.844, 9.288, 10.617], [8.177, 2.999, 12.374], [3.147, 6.063, 6.701], [5.904, 6.02, 11.078], [7.966, 6.501, 5.957], [5.352, 8.168, 9.765], [8.659, 6.976, 12.433], [8.274, 3.251, 13.961], [3.481, 0.656, 8.12], [8.614, 1.431, 12.274], [1.668, 5.991, 7.391], [7.199, 7.071, 13.106], [1.436, 3.488, 6.091], [3.551, 8.966, 14.805], [2.092, 2.882, 12.926], [7.749, 8.847, 8.651], [2.313, 4.296, 13.74], [4.963, 1.371, 10.138], [3.408, 6.607, 10.833], [9.06, 3.06, 6.437], [9.16, 4.525, 7.082], [2.323, 1.757, 8.308], [0.078, 3.903, 10.885], [5.671, 4.591, 11.806], [1.842, 6.573, 10.47], [2.502, 4.258, 5.078], [5.231, 5.897, 5.3], [8.944, 7.948, 9.348], [8.867, 0.878, 9.903], [0.892, 1.212, 8.83], [1.892, 6.64, 8.87], [4.859, 7.287, 10.987], [6.384, 6.167, 14.18], [6.396, 6.218, 6.444], [4.257, 7.964, 13.751], [6.425, 4.864, 7.382], [9.197, 1.808, 7.471], [9.576, 8.082, 13.316], [5.918, 7.503, 7.3], [6.14, 3.351, 6.805], [2.119, 2.193, 6.756], [5.834, 2.175, 7.874], [2.825, 2.767, 9.496], [3.899, 4.96, 5.728], [4.864, 8.292, 12.306], [10.445, 3.09, 5.497], [4.702, 3.563, 6.056], [2.787, 5.965, 15.924], [3.289, 2.119, 12.184], [9.111, 3.989, 11.532], [0.99, 5.226, 10.844], [6.734, 3.369, 11.775], [3.9, 2.465, 10.685], [4.43, 3.958, 11.026], [10.352, 10.272, 11.615], [7.493, 2.953, 5.922], [5.569, 4.986, 13.403], [8.736, 7.164, 10.836], [10.227, 8.925, 9.443], [0.855, 2.929, 11.933], [9.209, 6.753, 8.288], [0.376, 6.528, 6.47], [5.028, 0.92, 8.539], [1.072, 7.765, 11.248], [9.854, 1.72, 8.953], [5.696, 10.062, 8.039], [9.309, 6.097, 6.84], [1.32, 4.409, 7.451], [2.422, 5.802, 14.36], [7.227, 9.747, 22.64], [1.993, 5.744, 20.577], [1.973, 2.012, 24.406], [5.478, 3.383, 22.931], [1.984, 0.516, 20.665], [0.241, 0.252, 18.908], [3.729, 5.967, 24.034], [0.267, 5.436, 18.759], [1.977, 3.382, 22.933], [1.97, 4.268, 19.132], [8.976, 8.633, 22.933], [7.526, 7.912, 18.595], [5.48, 4.821, 24.457], [7.034, 1.414, 20.438], [5.386, 4.35, 19.228], [7.226, 7.221, 22.449], [0.229, 5.968, 24.034], [0.224, 7.22, 22.449], [8.977, 7.263, 24.406], [5.37, 0.504, 20.796], [9.136, 9.506, 19.06], [5.479, 10.072, 24.456], [9.13, 4.256, 19.091], [0.186, 0.882, 15.818], [0.235, 8.24, 18.941], [8.955, 3.066, 20.714], [1.974, 7.262, 24.408], [0.431, 8.979, 14.996], [1.976, 8.632, 22.935], [7.229, 5.968, 24.033], [3.722, 7.22, 22.45], [9.677, 6.826, 15.653], [0.227, 0.719, 24.031], [0.227, 9.746, 22.643], [0.202, 1.646, 20.347], [3.127, 7.948, 18.524], [2.051, 8.316, 20.806], [5.44, 5.922, 20.617], [0.223, 1.97, 22.447], [5.362, 7.268, 14.833], [8.878, 0.522, 20.475], [9.016, 4.724, 14.96], [3.635, 6.934, 20.202], [8.977, 10.071, 24.457], [3.72, 1.97, 22.447], [7.344, 6.736, 20.357], [0.229, 4.497, 22.644], [1.978, 10.07, 24.457], [2.0, 3.09, 20.772], [5.474, 2.013, 24.402], [6.891, 2.553, 18.724], [1.952, 9.59, 19.095], [1.98, 4.82, 24.458], [3.728, 0.719, 24.032], [8.974, 2.013, 24.402], [3.727, 4.496, 22.643], [5.475, 7.262, 24.405], [8.977, 3.384, 22.931], [3.766, 2.9, 18.795], [7.228, 0.719, 24.03], [3.726, 9.746, 22.643], [8.915, 8.286, 20.779], [3.705, 5.41, 18.809], [5.476, 8.634, 22.932], [3.716, 1.537, 20.375], [7.223, 1.972, 22.446], [5.491, 3.082, 20.818], [0.276, 6.877, 20.346], [8.978, 4.822, 24.457], [9.093, 5.725, 20.602], [7.228, 4.499, 22.641], [7.278, 5.176, 19.035], [1.677, 1.86, 14.172], [0.286, 2.962, 18.831], [7.874, 9.655, 11.471], [1.039, 6.69, 14.07], [7.02, -0.273, 18.886], [8.879, 0.205, 11.337], [6.27, 8.876, 18.673], [6.808, 2.955, 17.172], [9.479, 9.583, 16.957], [3.572, 0.304, 18.643], [2.2, 2.27, 16.582], [5.602, 8.36, 20.005], [1.612, 9.655, 16.984], [5.717, 4.033, 17.183], [7.282, 5.528, 15.337], [9.262, 5.668, 13.248], [5.434, 8.828, 17.444], [4.124, 1.566, 17.074], [1.078, 2.184, 15.548], [10.361, 7.549, 14.527], [3.374, 6.648, 13.413], [0.196, 3.401, 15.586], [3.708, 7.776, 16.51], [0.291, 9.867, 16.272], [8.241, 3.475, 16.943], [6.211, 1.746, 16.442]]}, "run_times": ["melt and quench of 2 cells with the learned potential PET-MAD, 64 runs (170 atoms): 2,141 to 4,055 s each on 4 vCPUs (AMD EPYC, Intel Xeon).", "r²SCAN relaxation, 128 runs (170 atoms): 120 to 1,456 s each on 16 vCPUs (AMD EPYC, Intel Xeon).", "HSE06 single point, 4 runs (170 atoms): 403 to 1,291 s each on 16 vCPUs (AMD EPYC, Intel Xeon)."]}